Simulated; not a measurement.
{"formula": "Au2ScO4", "space_group": "C2/c", "property": "band gap and magnetic moments under pressure", "method": {"name": "r²SCAN, from cells of slightly less and more volume with the shape and atoms relaxed, at 0 K", "program": "dft", "known_error": "In our tests of r²SCAN on nine mostly stiff crystals without moments, the gap's dE/d ln V was on average 1.0 eV from the measured one and its dE/dP 7 meV per GPa, though a soft crystal's error per GPa can be many times that, and those tests say nothing of a magnet's slopes."}, "notes": ["The slopes leave out spin–orbit coupling, which can change them.", "The remaining notes are on the crystal's structure and ground state.", "r²SCAN can choose the wrong magnetic order, or give one to a crystal that really has none."], "caution": "Some of these results are doubtful; see the notes after them.", "values": {"gap_slope_with_pressure_meV_per_GPa": -2.1, "gap_slope_with_log_volume_eV": 0.35, "least_direct_gap_slope_with_log_volume_eV": 0.66, "log_moment_slope_with_log_volume": 0.2, "hydrostatic_bulk_modulus_GPa": 164}, "structure": {"cell": {"a": 8.04, "b": 9.795, "c": 5.752, "beta": 132.81}, "sites": [["Au", "4a", 0, 0, 0], ["Au", "4c", 0.25, 0.25, 0], ["Sc", "4e", 0, 0.3741, 0.25], ["O", "8f", 0.1666, 0.4281, 0.0788], ["O", "8f", 0.1848, 0.184, 0.2613]], "relaxed_in": "r²SCAN", "starting_structure": "a guess, made by putting other elements into another crystal's structure, and relaxing or resizing it with learned potentials"}, "ground_state": {"method": "r²SCAN", "program": "dft", "energy_above_hull_meV_per_atom": 131, "band_gap_eV": 0.62, "band_gap_with_spin_orbit_eV": 0.6, "magnetic_order": "antiferromagnetic"}, "notes_on_the_results": {"notes": ["With 2% less and more volume (steps of 0.02 in ln V), and the shape and atoms relaxed, in the same magnetic order, the pressure changes by +3.46 and −3.08 GPa, which is a bulk modulus of 164 GPa. Each 1% of volume changes a by 0.30%, b by 0.42% and c by 0.24%, and the angles too.", "The r²SCAN gap changes by −6 meV when squeezed and by +8 meV when stretched, so dE/d ln V is 0.35 eV and dE/dP is −2.1 meV per GPa.", "The least direct gap changes by −12 meV when squeezed and by +14 meV when stretched, so its dE/d ln V is 0.66 eV and its dE/dP is −4.0 meV per GPa.", "The integral of the spin density's size, which is 0.15 μB per atom, changes by −0.41% when squeezed and by +0.41% when stretched, so d ln m/d ln V is 0.20.", "A slope of under 1 eV in the volume is within the method's error, so even its sign is unsure.", "The remaining notes are on the crystal's structure and ground state.", "Without a U, the gap in r²SCAN of a compound with moments on an open d shell can be several times too narrow."]}, "run_times": {"this_property": ["r²SCAN relaxation in a fixed cell, 9 runs (28 atoms, 120 k-points, spin-polarised): from 73 s (2 steps) to 3.0 min (6 steps) on 16 vCPUs (Intel Xeon), summing to 18 min.", "r²SCAN single point with band energies, 3 runs (28 atoms, 120 k-points, bands at 50 k-points, spin-polarised): 53 s to 1.9 min each on 16 vCPUs (Intel Xeon), summing to 3.8 min.", "Together these used 5.9 vCPU-hours."]}}